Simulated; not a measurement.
{"formula": "MgTcBr6", "space_group": "P-31m", "property": "relaxed structure and formation energy", "method": {"name": "r²SCAN+rVV10", "program": "dft", "known_error": "On crystals of molecules or chains in our tests, it missed measured formation enthalpies by 0.07 eV per atom and volumes by 3% on average. Its competing phases and elements may have used any of our builds. Put on one zero, their energies agreed within 0.13 meV per atom in nine of ten, but about one magnetic run in fifty ended in another state."}, "notes": ["The hull is built from a list of measured and predicted phases of these elements, in the same method. Most of those were relaxed by a learned potential and then loosely by DFT, which in a few left the potential's cell as it was.", "In our tests the cohesive energies of 22 transition metals missed by 0.4 eV per atom on average, and a compound carries its elements' errors in proportion.", "The density takes Tc's mass number as 98.", "The formation energy is relative to hcp Mg, hcp Tc and solid Br₂.", "Our list of phases has no other structure of this formula, so none was compared.", "Technetium has no stable isotope, so this crystal is radioactive.", "Its gap is called direct or indirect in the zone of the magnetic cell, which is twice as large as the crystal's primitive cell and folds its bands.", "Without a U, the gap in r²SCAN+rVV10 of a compound with moments on an open d shell can be several times too narrow.", "r²SCAN+rVV10 can choose the wrong magnetic order, or give one to a crystal that really has none."], "structure": {"cell": {"a": 6.512, "c": 6.392}, "sites": [["Mg", "1a", 0, 0, 0], ["Tc", "1b", 0, 0, 0.5], ["Br", "6k", 0.3122, 0, 0.2658]], "relaxed_in": "r²SCAN+rVV10", "before_relaxation": {"source": "a calculated one from the Alexandria database", "space_group": "C2/m", "cell": {"a": 7.241, "b": 12.478, "c": 6.495, "beta": 90.73}, "sites": [["Mg", "2a", 0, 0, 0], ["Tc", "2c", 0, 0, 0.5], ["Br", "4i", 0.2825, 0, 0.7366], ["Br", "8j", 0.1409, 0.142, 0.2692]]}}, "values": {"formation_energy_eV_per_atom": -0.97, "energy_above_hull_meV_per_atom": 25, "cohesive_energy_eV_per_atom": 3.14, "band_gap_eV": 1.58, "gap_is_direct": true, "least_direct_gap_eV": 1.58, "density_g_per_cm3": 4.26, "volume_Å3_per_atom": 29.34, "magnetic_order": "antiferromagnetic", "kind_of_order_is_decided_in_this_method": true, "net_moment_μB_per_formula_unit": 0.0, "dimensions_of_bonding": 1, "is_polar": false, "nearest_neighbours_Å": {"Tc–Br": 2.52, "Mg–Br": 2.65}, "neighbours": {"Mg": "6 Br at 2.65 Å [MgBr₆ octahedron, angles 83 to 97°]", "Tc": "6 Br at 2.52 Å [TcBr₆ octahedron]", "Br": "1 Tc at 2.52 Å and 1 Mg at 2.65 Å"}, "shortest_distances_of_other_pairs_Å": {"Mg–Tc": 3.2}, "lowest_mixture_of_other_formulas": [{"formula": "TcBr4", "space_group": "Pbca", "share_of_atoms": 0.625, "formation_energy_eV_per_atom": -0.566, "structure_is_from": "the Materials Project"}, {"formula": "MgBr2", "space_group": "P-3m1", "share_of_atoms": 0.375, "formation_energy_eV_per_atom": -1.71, "structure_is_from": "the Materials Project"}], "energy_above_that_mixture_meV_per_atom": 25}, "notes_on_the_results": {"notes": ["DFT reaches this structure both by itself and after a learned potential has taken the relaxation's first steps. No distortion of lower symmetry was looked for, except any that an order of spins or orbitals brings, so the crystal may be unstable against one.", "The crystal's relaxation began in space group C2/m with 8 atoms in the primitive cell, and ended within 0.03 Å of the higher symmetry of space group P-31m.", "Through its 6 Br, Mg shares faces with 2 Tc. Through its 6 Br, Tc shares faces with 2 Mg.", "The strongest bonds, judged by their lengths, form chains, and the shortest contact between those is Br–Br at 3.87 Å."]}, "run_times": {"relaxation_and_ground_state": ["The learned potential PET-MAD, first guess at the structure, which DFT may not use (8 atoms): 10 s on 4 vCPUs (Intel Xeon).", "r²SCAN+rVV10 single point, 6 runs: from 8 s (8 atoms, 48 k-points, spin-polarised, light settings) to 22 s (8 atoms, 32 k-points, spin-polarised) on 4 vCPUs, summing to 89 s.", "r²SCAN+rVV10 single point, 8 runs (spin-polarised, light settings): from 4 s (16 atoms, 24 k-points) to 13 s (16 atoms, 45 k-points) on 16 vCPUs, summing to 61 s.", "r²SCAN+rVV10 relaxation, 6 runs (spin-polarised): from 4 s (8 atoms, 3×3×3 k-mesh, 2 steps) to 16 s (16 atoms, 90 k-points, 2 steps) on 16 vCPUs, summing to 60 s.", "r²SCAN+rVV10 single point with band energies, 2 runs (16 atoms, 90 k-points, spin-polarised): 21 s (bands at 25 k-points) and 22 s (bands at 77 k-points) on 16 vCPUs.", "Together these used 50 vCPU-minutes."]}}